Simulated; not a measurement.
{"series": "Core levels after adsorption of the metal carbonyls on bare CoSi₂(111), ending in a Si–Co–Si trilayer", "what_changes": "the metal", "about": "These values are gathered from the members' own records, and the series may have further members that aren't given here. A pair of members is compared in the methods that have both. The methods disagree on it if two put it in opposite orders, each by more than any stated margin, and it's otherwise too close to tell if one is within that margin. Signs are counted likewise. A percentage is null where the mean size is within the margin. Agreement between methods doesn't show that they're right.", "quantities": [{"quantity": "O 1s binding energy from the Fermi level, in eV", "methods_and_checks": ["Plane-wave PAW DFT in VASP 6.6.1, as the difference of total energies with and without a core hole, corrected on a surface for the hole's periodic images. Each functional takes the same structure, which r²SCAN+rVV10 in our DFT code relaxed, mostly from a learned potential's proposal. Each element's binding energies are tied to one measured line, so the functionals' agreement on their size shows little, and it's their changes between members that test them. The runs have a frozen core, and on our test molecules r²SCAN's 2p shifts of Al, Si, P and S were on average 6 to 7% larger than all-electron PySCF's, by up to 0.6 eV, and some metals' were off by as large a share or more. A small shift whose initial- and final-state parts nearly cancel can be off by a larger one. A member with unlike atoms of an element gives the sort that its note names. Unless the quantity names an element, that atom can be of another element from one member to the next, as the one that binds comes first. Outside metals each face has its own zero, its vacuum level, so a change of binding energy between faces includes that of their potentials, and spectra wouldn't show it as it stands. Members can differ in their site and coverage, and their own records have the known errors."], "members": [{"member": "Mo(CO)6", "note": "", "r²SCAN": 531.53, "RPBE": 531.53, "PBEsol": 531.68}, {"member": "W(CO)6", "note": "1s of O in W(CO)6, bonded to C, and to Si of the surface; the mean of 1 at 530.93 and 1 at 532.11 in r²SCAN; its own record has a doubt; its sort is unchecked against measurements", "r²SCAN": 531.52, "RPBE": 531.51, "PBEsol": 531.66}], "agreement": {"margin": 0.1, "all methods": {"on_each_member's_sign": {"agree": 2, "disagree": 0}, "on_each_pair's_order": {"agree": 0, "disagree": 0, "too_close_to_tell": 1}}, "RPBE against r²SCAN": {"on_each_member's_sign": {"agree": 2, "disagree": 0}, "on_each_pair's_order": {"agree": 0, "disagree": 0, "too_close_to_tell": 1}, "mean_difference": -0.005, "mean_absolute_difference_as_percent_of_the_mean_size": 0.0, "mean_absolute_difference_in_changes_between_members_as_percent_of_their_mean_size": null}, "PBEsol against r²SCAN": {"on_each_member's_sign": {"agree": 2, "disagree": 0}, "on_each_pair's_order": {"agree": 0, "disagree": 0, "too_close_to_tell": 1}, "mean_difference": 0.145, "mean_absolute_difference_as_percent_of_the_mean_size": 0.0, "mean_absolute_difference_in_changes_between_members_as_percent_of_their_mean_size": null}}}, {"quantity": "C 1s binding energy from the Fermi level, in eV", "methods_and_checks": ["Plane-wave PAW DFT in VASP 6.6.1, as the difference of total energies with and without a core hole, corrected on a surface for the hole's periodic images. Each functional takes the same structure, which r²SCAN+rVV10 in our DFT code relaxed, mostly from a learned potential's proposal. Each element's binding energies are tied to one measured line, so the functionals' agreement on their size shows little, and it's their changes between members that test them. The runs have a frozen core, and on our test molecules r²SCAN's 2p shifts of Al, Si, P and S were on average 6 to 7% larger than all-electron PySCF's, by up to 0.6 eV, and some metals' were off by as large a share or more. A small shift whose initial- and final-state parts nearly cancel can be off by a larger one. A member with unlike atoms of an element gives the sort that its note names. Unless the quantity names an element, that atom can be of another element from one member to the next, as the one that binds comes first. Outside metals each face has its own zero, its vacuum level, so a change of binding energy between faces includes that of their potentials, and spectra wouldn't show it as it stands. Members can differ in their site and coverage, and their own records have the known errors."], "members": [{"member": "Mo(CO)6", "note": "", "r²SCAN": 284.52, "RPBE": 284.6, "PBEsol": 284.84}, {"member": "W(CO)6", "note": "1s of C in W(CO)6, bonded to O and W, and to 2 Si and Co of the surface; its own record has a doubt; its sort is unchecked against measurements", "r²SCAN": 284.56, "RPBE": 284.63, "PBEsol": 284.86}], "agreement": {"margin": 0.1, "all methods": {"on_each_member's_sign": {"agree": 2, "disagree": 0}, "on_each_pair's_order": {"agree": 0, "disagree": 0, "too_close_to_tell": 1}}, "RPBE against r²SCAN": {"on_each_member's_sign": {"agree": 2, "disagree": 0}, "on_each_pair's_order": {"agree": 0, "disagree": 0, "too_close_to_tell": 1}, "mean_difference": 0.075, "mean_absolute_difference_as_percent_of_the_mean_size": 0.0, "mean_absolute_difference_in_changes_between_members_as_percent_of_their_mean_size": null}, "PBEsol against r²SCAN": {"on_each_member's_sign": {"agree": 2, "disagree": 0}, "on_each_pair's_order": {"agree": 0, "disagree": 0, "too_close_to_tell": 1}, "mean_difference": 0.31, "mean_absolute_difference_as_percent_of_the_mean_size": 0.1, "mean_absolute_difference_in_changes_between_members_as_percent_of_their_mean_size": null}}}, {"quantity": "shift from the substrate's own line, of a surface atom that the species has changed, in eV", "methods_and_checks": ["Plane-wave PAW DFT in VASP 6.6.1, as the difference of total energies with and without a core hole, corrected on a surface for the hole's periodic images. Each functional takes the same structure, which r²SCAN+rVV10 in our DFT code relaxed, mostly from a learned potential's proposal. Each element's binding energies are tied to one measured line, so the functionals' agreement on their size shows little, and it's their changes between members that test them. The runs have a frozen core, and on our test molecules r²SCAN's 2p shifts of Al, Si, P and S were on average 6 to 7% larger than all-electron PySCF's, by up to 0.6 eV, and some metals' were off by as large a share or more. A small shift whose initial- and final-state parts nearly cancel can be off by a larger one. A member with unlike atoms of an element gives the sort that its note names. Unless the quantity names an element, that atom can be of another element from one member to the next, as the one that binds comes first. Outside metals each face has its own zero, its vacuum level, so a change of binding energy between faces includes that of their potentials, and spectra wouldn't show it as it stands. Members can differ in their site and coverage, and their own records have the known errors."], "members": [{"member": "Mo(CO)6", "note": "2p3/2 of surface Si bonded to 3 Co and 3 Si, and to O of the species; its own record has a doubt; its sort is unchecked against measurements", "r²SCAN": 0.26, "RPBE": 0.22, "PBEsol": 0.23}, {"member": "W(CO)6", "note": "2p3/2 of surface Si bonded to 3 Co and 2 Si, and to O of the species; its own record has a doubt; its sort is unchecked against measurements", "r²SCAN": 0.26, "RPBE": 0.21, "PBEsol": 0.23}], "agreement": {"margin": 0.1, "all methods": {"on_each_member's_sign": {"agree": 2, "disagree": 0}, "on_each_pair's_order": {"agree": 0, "disagree": 0, "too_close_to_tell": 1}}, "RPBE against r²SCAN": {"on_each_member's_sign": {"agree": 2, "disagree": 0}, "on_each_pair's_order": {"agree": 0, "disagree": 0, "too_close_to_tell": 1}, "mean_difference": -0.045, "mean_absolute_difference_as_percent_of_the_mean_size": 17.3, "mean_absolute_difference_in_changes_between_members_as_percent_of_their_mean_size": null}, "PBEsol against r²SCAN": {"on_each_member's_sign": {"agree": 2, "disagree": 0}, "on_each_pair's_order": {"agree": 0, "disagree": 0, "too_close_to_tell": 1}, "mean_difference": -0.03, "mean_absolute_difference_as_percent_of_the_mean_size": 11.5, "mean_absolute_difference_in_changes_between_members_as_percent_of_their_mean_size": null}}}]}